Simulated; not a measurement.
{"formula": "LiAl(PO4)(OH)", "space_group": "P-1", "property": "relaxed structure and formation energy", "method": {"name": "r²SCAN", "program": "dft", "known_error": "On oxides and halides in our tests, it missed measured formation enthalpies by 0.07 eV per atom and volumes by 1% on average. Its competing phases and elements may have used any of our builds. Put on one zero, their energies agreed within 0.13 meV per atom in nine of ten, but about one magnetic run in fifty ended in another state."}, "notes": ["The hull is built from a list of measured and predicted phases of these elements, in the same method. Most of those were relaxed by a learned potential and then loosely by DFT, which in a few left the potential's cell as it was.", "A label such as Al1 counts that element's sites, in the structure's order.", "The formation energy is relative to bcc Li, fcc Al, H₂ molecules, black P (measured enthalpies usually start from red P or else from white P, which lies higher) and O₂ molecules.", "Our list of phases has no other structure of this formula, so none was compared.", "The gap in r²SCAN is typically 20 to 30% too narrow, by our tests."], "structure": {"cell": {"a": 5.032, "b": 5.192, "c": 7.037, "alpha": 106.55, "beta": 109.33, "gamma": 97.93}, "sites": [["Li", "2i", 0.2508, 0.6088, 0.1837], ["Al", "1a", 0, 0, 0], ["Al", "1b", 0, 0, 0.5], ["H", "2i", 0.3407, 0.0703, 0.347], ["P", "2i", 0.3255, 0.6411, 0.7674], ["O", "2i", 0.1211, 0.673, 0.8905], ["O", "2i", 0.139, 0.9594, 0.2746], ["O", "2i", 0.2611, 0.7902, 0.6047], ["O", "2i", 0.3034, 0.3319, 0.6611], ["O", "2i", 0.3562, 0.2392, 0.0724]], "relaxed_in": "r²SCAN", "before_relaxation": {"source": "a measured one from the Crystallography Open Database", "space_group": "P-1", "cell": {"a": 5.032, "b": 5.188, "c": 7.019, "alpha": 106.62, "beta": 109.27, "gamma": 97.9}, "sites": [["Li", "2i", 0.2506, 0.6102, 0.1899], ["Al", "1a", 0, 0, 0], ["Al", "1b", 0, 0, 0.5], ["H", "2i", 0.312, 0.054, 0.348], ["P", "2i", 0.3261, 0.6418, 0.7665], ["O", "2i", 0.1221, 0.6753, 0.8897], ["O", "2i", 0.1361, 0.9581, 0.2735], ["O", "2i", 0.2627, 0.7903, 0.6035], ["O", "2i", 0.3018, 0.3326, 0.6592], ["O", "2i", 0.3562, 0.24, 0.0743]]}}, "values": {"formation_energy_eV_per_atom": -2.556, "energy_above_hull_meV_per_atom": 0, "cohesive_energy_eV_per_atom": 5.34, "band_gap_eV": 6.75, "gap_is_direct": false, "least_direct_gap_eV": 6.79, "density_g_per_cm3": 3.02, "volume_Å3_per_atom": 8.93, "magnetic_order": "none", "dimensions_of_bonding": 3, "is_polar": false, "nearest_neighbours_Å": {"H–O": 0.97, "P–O": 1.53, "Al–O": 1.85, "Li–O": 1.97}, "neighbours": {"Li": "6 O (5 at 1.97 to 2.09 and 1 at 2.82 Å) and 1 Li at 2.75 Å [4 more O at 3.24 to 3.34 Å]", "Al1 and Al2": "6 O at 1.85 to 1.92 Å [AlO₆ octahedron, angles 86 to 94°]", "H": "1 O at 0.97 Å, facing 1 O at 1.91 Å (O–H···O 160°)", "P": "4 O (2 at 1.53, 1 at 1.54 and 1 at 1.55 Å)", "O1": "1 P at 1.55 Å, 1 Al at 1.92 Å and 2 Li at 2.02 and 2.09 Å", "O2": "1 H at 0.97 Å, 2 Al at 1.91 Å and 1 Li at 1.97 Å", "O3": "1 P at 1.53 Å, 1 Al at 1.91 Å (P–O–Al 140°) and 1 Li at 2.82 Å", "O4 and O5": "1 P at 1.53 to 1.54 Å, 1 Al at 1.85 to 1.90 Å and 1 Li at 2.07 to 2.08 Å"}, "shortest_distances_of_other_pairs_Å": {"Li–P": 2.62, "Li–Al": 2.92, "Al–Al": 3.52}, "lowest_mixture_of_other_formulas": [{"formula": "Al4(PO4)3(OH)3", "space_group": "C2/c", "share_of_atoms": 0.463, "formation_energy_eV_per_atom": -2.596, "structure_is_from": "the Materials Project"}, {"formula": "Li3PO4", "space_group": "Pmn2_1", "share_of_atoms": 0.296, "formation_energy_eV_per_atom": -2.588, "structure_is_from": "the Materials Project"}, {"formula": "Al2(PO4)(OH)3", "space_group": "C2/m", "share_of_atoms": 0.241, "formation_energy_eV_per_atom": -2.349, "structure_is_from": "the Materials Project"}], "energy_above_that_mixture_meV_per_atom": -21}, "measured": ["Measured at an unlisted temperature: a = 5.032 Å, b = 5.188 Å, c = 7.019 Å, α = 106.62°, β = 109.27° and γ = 97.90° (Groat et al., American Mineralogist 75, 992, 1990; COD 9001290). The relaxed volume is 0.3% larger. In the measured cell, the relaxed fractional coordinates put every atom but H within 0.05 Å of its measured place, and every H within 0.16 Å. A measured place of H is often rough, above all where it was found with X-rays, which hardly see H and put it too near the atom that it is bonded to.", "Measured: density 2.99 g/cm³ (montebrasite).", "Measured: density 3 g/cm³ (montebrasite, calculated from X-ray cell).", "Measured: volume 8.90 Å³/atom (diffraction)."], "notes_on_the_results": {"notes": ["DFT reaches this structure both by itself and after a learned potential has taken the relaxation's first steps. No distortion of lower symmetry was looked for, except any that an order of spins or orbitals brings, so the crystal may be unstable against one.", "Through its 6 O, Li shares edges with 1 Li, 3 Al and 1 P, and corners with 1 Al and 3 P. Through its 6 O, Al1 shares edges with 4 Li, and corners with 2 Al (Al–O–Al 134°) and 4 P. Through its 6 O, Al2 shares edges with 2 Li, and corners with 2 Li, 2 Al (Al–O–Al 134°) and 4 P. Through its 4 O, P shares an edge with 1 Li, and corners with 3 Li and 4 Al.", "The relaxed crystal is itself among the listed phases, one from the Materials Project, and the Materials Project or the COD lists a sample in its space group.", "No moments survive from a start with parallel spins.", "The band gap is indirect, from a point near k = (0.34, 0.08, −0.23) to Γ. The least direct gap lies at Γ. Here k is in the reciprocal axes of the conventional cell."]}, "run_times": {"relaxation_and_ground_state": ["r²SCAN single point, 3 runs (18 atoms): from 6 s to 10 s (both of those: 72 k-points, spin-polarised) on 16 vCPUs, summing to 25 s.", "r²SCAN relaxation, 2 runs (18 atoms, 7 steps): 9 s (72 k-points) and 17 s (45 k-points) on 16 vCPUs (Intel Xeon).", "r²SCAN single point with band energies, 2 runs (18 atoms, 72 k-points): 7 s (bands at 30 k-points) and 10 s (bands at 215 k-points) on 16 vCPUs (AMD EPYC).", "r²SCAN single point with band energies (18 atoms, 72 k-points, bands at 15 k-points): 6 s on 4 vCPUs (AMD EPYC).", "Together these used 19 vCPU-minutes."]}}